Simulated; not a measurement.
{"material": "Pm-3m MgAu(110) on P6₃/mcm Zr₅Al₃C(10-10)", "family": "joints between two conductors", "design": {"substrate": "Zr5Al3C", "film": "MgAu", "fit": 1}, "method": "One abrupt interface between two stoichiometric slabs in vacuum, at 0 K, with the film strained to the substrate. Indices are on the axes of each space group's standard setting. Each crystal was relaxed beforehand in r²SCAN+rVV10 in VASP. The learned potential PET-MAD ranked its faces and endings, and with D3 chose the arrangement, and but for magnetic metals and some other magnets set the film's thinning and inner displacements and each slab's far face, which DFT holds as they are. r²SCAN+rVV10 in our DFT code (PAW, 480 eV, dipole correction) relaxed up to 6 Å on each side of the interface, and the same atoms of each slab alone, for up to three pairs of endings. The values are those of the pair with the highest work of separation less the cost of its two cuts, which is the potential's less what the bare slabs gain in DFT.", "check_against_measurements": {"summary": "The works were compared with published values for 30 pairs. The 6 pairs of solid elements, whose values rest on estimated surface energies, were 0.27 J/m² off (root mean square), but the 24 of a metal on a carbide, nitride or boride, mostly measured as liquid drops and then raised by 28% (the median by which the solid metals' calculated surface energies exceed their liquids' measured surface tensions), were 1.3 J/m² too high on average, and their differences hardly beat predicting none (1.15 against 1.26 J/m²). The work functions of 41 faces, nearly all of elements, were 0.31 eV off, and 0.11 eV too low on average. Works between other compounds, and the distance, are unchecked. About a fifth of the library was added after this comparison: most of its magnets, ordered alloys and semimetals, every crystal of over 24 atoms, and those with Pr, Nd or a noble gas.", "properties": {"work of separation": {"bar": "missed, with an error in a change of 1.18 J/m², against a bar of 0.45 and 1.44 for predicting no change", "least_change_taken_as_resolved": "1.45 J/m²"}, "contact potential": {"bar": "missed, with an error in a change of 0.41 eV, against a bar of 0.30 and 0.82 for predicting no change", "least_change_taken_as_resolved": "0.45 eV"}}}, "warnings": ["Nothing tests how far the two crystals would react in time, or whether this interface could be grown. Other faces, endings or oxygen contents can give very different values."], "substrate": {"formula": "Zr5Al3C", "space_group": "P6_3/mcm", "lattice_lengths_A": [8.297, 8.297, 5.617], "face": "(10-10)", "cells_in_the_ending": 1, "outer_planes_before_relaxing": "Al₂, Zr₂ at 0.5 Å, Zr₂ at 1.3 Å, Zr₂Al₂C₂ at 2.9 Å", "on_the_relaxed_bare_face": "each element's outermost atom lies at a depth of 0.0 Å for Al, 0.5 Å for Zr and 2.9 Å for C", "bare_work_function_eV": 4.68}, "film": {"formula": "MgAu", "space_group": "Pm-3m", "lattice_lengths_A": [3.253, 3.253, 3.253], "face": "(110)", "cells_in_the_ending": 1, "outer_planes_before_relaxing": "MgAu, MgAu at 2.3 Å", "on_the_relaxed_bare_face": "each element's outermost atom lies at a depth of 0.0 Å for Mg and 0.2 Å for Au", "note": "The lattice lengths are the unstrained crystal's, and the bare levels the strained film's.", "bare_work_function_eV": 4.09}, "fit": "3 cells of MgAu(110) on 1 of Zr₅Al₃C(10-10), with [1-11] along [0001], in 46.6 Å² and 66 atoms; the film is strained by +4.1% and −0.3% in the plane and −1.5% along its normal", "values": {"work_of_separation_J_per_m2": 2.79, "shortest_distance_across_A": 2.53, "contact_potential_eV": -0.59}, "standard_errors": {}, "definitions": {"work_of_separation_J_per_m2": "The energy to part the interface into two relaxed slabs, with the film still strained.", "shortest_distance_across_A": "The shortest distance between an atom of the substrate and one of the film.", "contact_potential_eV": "The film's work function less the substrate's, on the bare faces that join."}, "search": ["the learned potential PET-MAD, with D3's dispersion, relaxed 32 placings, and has a work of separation of 3.13 J/m² for this one", "Zr₅Al₃C ends, before relaxing and in one cell of its face, in Al₂, Zr₂ at 0.5 Å, Zr₂ at 1.3 Å, Zr₂Al₂C₂ at 2.9 Å", "MgAu ends, before relaxing and in one cell of its face, in MgAu, MgAu at 2.3 Å"], "other_endings": [], "bonding": "shortest distance across 2.53 Å (Au–Al, the film's atom first); contacts within 1.17 times their covalent radii and 0.7 Å of both atoms' shortest: Au–Al 8.6 per nm² at 2.53–2.61 Å, Mg–Al 4.3 per nm² at 2.91 Å, Au–Zr 8.6 per nm² at 2.95–3.23 Å, Mg–Zr 17.2 per nm² at 3.13–3.58 Å", "structure": {"cell_A": [[5.617, 0.0, 0.0], [0.0, 8.297, 0.0], [0.0, 0.0, 38.4]], "symbols": "Al Al Zr Zr Zr Zr Zr Zr Al Al C C Zr Zr Zr Zr Al Al Al Al Zr Zr Zr Zr Zr Zr Al Al C C Zr Zr Zr Zr Al Al Mg Au Mg Au Mg Au Mg Au Mg Au Mg Au Mg Au Mg Au Mg Au Mg Au Mg Au Mg Au Mg Au Mg Au Mg Au", "substrate_atoms": 36, "positions_from_the_learned_potential_A": [[4.21, 5.8, 7.27], [1.4, 2.5, 7.26], [0.01, 8.3, 7.76], [2.81, 0.0, 7.76], [1.41, 5.08, 8.58], [4.22, 3.21, 8.58], [4.22, 6.01, 10.13], [1.41, 2.28, 10.13], [4.21, 0.8, 10.12], [1.41, 7.5, 10.13], [0.0, 4.15, 10.17], [2.81, 4.15, 10.16], [4.21, 3.21, 11.76], [1.41, 5.08, 11.76], [0.0, 0.0, 12.53], [2.81, 0.0, 12.53], [1.4, 2.49, 13.01], [4.21, 5.81, 13.01], [4.21, 1.66, 14.44], [1.4, 6.63, 14.44], [0.0, 4.15, 14.92], [2.81, 4.15, 14.92], [1.41, 0.92, 15.7], [4.21, 7.37, 15.7], [4.21, 1.86, 17.32], [1.41, 6.43, 17.32], [4.22, 4.97, 17.29], [1.39, 3.33, 17.29], [5.61, 0.0, 17.29], [2.81, 8.3, 17.31], [4.23, 7.35, 18.9], [1.38, 0.95, 18.9], [0.0, 4.14, 19.68], [2.8, 4.15, 19.63], [1.44, 6.68, 20.11], [4.15, 1.62, 20.11], [0.01, 8.29, 31.14], [2.83, 8.29, 30.98], [1.89, 6.91, 28.83], [0.95, 1.37, 28.83], [0.02, 8.29, 26.58], [2.83, 8.29, 26.58], [1.94, 6.95, 24.24], [0.87, 1.33, 24.32], [5.61, 0.01, 22.01], [2.81, 8.29, 21.61], [1.89, 2.76, 31.14], [4.7, 2.76, 30.98], [3.76, 1.38, 28.83], [2.82, 4.14, 28.83], [1.89, 2.76, 26.58], [4.7, 2.76, 26.58], [3.69, 1.34, 24.25], [2.83, 4.15, 24.33], [1.72, 2.54, 22.03], [4.5, 3.07, 22.15], [3.76, 5.53, 31.14], [0.95, 5.52, 30.98], [0.02, 4.14, 28.83], [4.7, 6.91, 28.83], [3.76, 5.52, 26.58], [0.95, 5.52, 26.58], [0.02, 4.15, 24.4], [4.77, 6.97, 24.32], [3.94, 5.75, 22.03], [1.16, 5.22, 22.15]], "relaxed_positions_A": [[4.21, 5.8, 7.27], [1.4, 2.5, 7.26], [0.01, 8.3, 7.76], [2.81, 0.0, 7.76], [1.41, 5.08, 8.58], [4.22, 3.21, 8.58], [4.22, 6.01, 10.13], [1.41, 2.28, 10.13], [4.21, 0.8, 10.12], [1.41, 7.5, 10.13], [0.0, 4.15, 10.17], [2.81, 4.15, 10.16], [4.21, 3.21, 11.76], [1.41, 5.08, 11.76], [0.0, 0.0, 12.53], [2.81, 0.0, 12.53], [1.4, 2.49, 13.01], [4.21, 5.81, 13.01], [4.21, 1.66, 14.44], [1.4, 6.63, 14.44], [0.0, 4.15, 14.92], [2.81, 4.15, 14.92], [1.41, 0.92, 15.71], [4.21, 7.38, 15.71], [4.21, 1.86, 17.32], [1.41, 6.44, 17.32], [4.23, 4.98, 17.29], [1.39, 3.32, 17.29], [5.62, -0.0, 17.31], [2.81, 8.3, 17.34], [4.22, 7.34, 18.91], [1.39, 0.95, 18.91], [0.0, 4.14, 19.67], [2.81, 4.16, 19.61], [1.44, 6.67, 20.14], [4.16, 1.63, 20.14], [0.01, 8.3, 31.2], [2.82, 8.3, 31.05], [1.88, 6.92, 28.9], [0.94, 1.38, 28.9], [0.01, 8.3, 26.64], [2.82, 8.3, 26.64], [1.92, 6.95, 24.29], [0.9, 1.37, 24.37], [5.62, 0.01, 22.07], [2.81, 8.29, 21.65], [1.88, 2.77, 31.2], [4.69, 2.77, 31.05], [3.75, 1.39, 28.9], [2.82, 4.15, 28.9], [1.88, 2.77, 26.64], [4.69, 2.77, 26.64], [3.71, 1.34, 24.3], [2.82, 4.15, 24.35], [1.74, 2.54, 22.07], [4.51, 3.08, 22.19], [3.75, 5.53, 31.2], [0.95, 5.53, 31.05], [0.01, 4.15, 28.9], [4.69, 6.91, 28.9], [3.75, 5.53, 26.64], [0.95, 5.53, 26.64], [0.01, 4.15, 24.46], [4.73, 6.93, 24.37], [3.91, 5.75, 22.07], [1.14, 5.21, 22.18]], "largest_force_eV_per_A": 0.014}, "run_times": ["structure search with the learned potential PET-MAD and D3 (66 atoms): 88 s on 16 vCPUs (AMD EPYC).", "r²SCAN+rVV10 relaxation of a slab in our DFT code, 3 runs (30 to 66 atoms): 29 to 150 s each on 16 vCPUs (AMD EPYC, Intel Xeon).", "r²SCAN+rVV10 single point of a slab in our DFT code, 3 runs (30 to 66 atoms): 29 to 107 s each on 16 vCPUs (AMD EPYC, Intel Xeon)."]}